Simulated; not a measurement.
{"material": "amorphous SiO₂/largely crystalline HfO₂ with an oxide layer of 75% B and 25% Zr", "family": "dipole layers between amorphous silica and largely crystalline hafnia", "design": {"dopant": "B", "codopant": "Zr", "share": 25}, "added_cations_1e14_per_cm2": {"B": 5.44, "Zr": 1.81}, "method": "Learned potentials made this structure. NEP89 quenched the two films, and PET-MAD relaxed them, and then, with every mass set to 25 u, melted the middle of the stack at 5000 K, held it at 3200 K for 4.5 ps, cooled it to 1400 K in 9 ps and then to 100 K, and relaxed it. r²SCAN at 500 eV (PAW, Γ point, dipole correction) then relaxed it for up to 12 steps, towards 0.12 eV/Å. Atoms tagged 0 stayed where the potentials put them, and those tagged 2 moved as one body. The undoped stacks' and crystalline oxides' values were calculated beforehand in the DFT code, with the same PAW files. A threshold shift is the vacuum step of a blank, which is the same stack with a layer of HfO₂, less this stack's.", "check_against_measurements": "This method missed its check: for six elements, differences between mean shifts were 0.32 V off, where 0.25 was allowed and predicting no change gives 0.44. That supports a large change's direction, and not its size. The other quantities are unchecked. No measured shift was compared for B. No measured shift was compared for Zr.", "limits": "There is no silicon channel, gate metal or fixed charge, and the layer was put at the interface by hand. The potentials have no explicit long-range electrostatics. PET-MAD's energies favour large dipoles more than r²SCAN's do, so it probably exaggerates differences between layers. The slab's free faces can set its gap. The melt's height is fixed by an assumed volume for each oxide, which the added thickness mostly repeats.", "note": "This is one small glass. Its step scatters from glass to glass by 0.6 to 1.2 V, depending on the layer, so only the mean of many is a prediction. A state's shares are as the DFT code divides it among the atoms, and another division would give other shares.", "zero_of_the_shifts": "The blank only adds HfO₂ to HfO₂, which should shift nothing, yet its vacuum step lies 0.26 ± 0.05 V from that of the stack with no layer, for an unknown cause. So the zero of these shifts is unsure by about that much, and those from the blank were mostly more negative than the measured ones. This layer's mean shift is negative from the blank and positive from the stack with no layer, so the calculation doesn't show which way it moves a threshold.", "threshold_shift_of_all_cells_V": {"mean": -0.006, "standard_error": 0.083, "cells": 126, "mean_from_the_stack_with_no_layer": 0.252}, "r2SCAN": {"vacuum_step_hafnia_less_silica_eV": -0.494, "slab_gap_eV": 3.745, "highest_filled_state_shares": {"O": 0.96, "Si": 0.0, "Hf": 0.04, "B": 0.0, "Zr": 0.0}, "lowest_empty_state_shares": {"O": 0.4, "Si": 0.0, "Hf": 0.59, "B": 0.01, "Zr": 0.01}, "threshold_shift_V": -0.782, "largest_force_left_eV_per_angstrom": 0.856, "dopants": {"B": {"effective_coordination_number": 2.96, "oxygen_bond_angstrom": 1.369, "share_of_its_oxygens_on_Si": 0.24, "share_of_its_oxygens_on_Hf": 0.76}, "Zr": {"effective_coordination_number": 4.93, "oxygen_bond_angstrom": 2.043, "share_of_its_oxygens_on_Si": 0.27, "share_of_its_oxygens_on_Hf": 0.73}}, "Si_O_Si_bridges": 44, "oxygens_on_one_Si": 8, "O_O_bonds": 0}, "structure_from_the_learned_potentials": {"cell_angstrom": [10.5, 10.5, 29.0], "elements": "O O O O O O Si O Si Si Si O O O O O Si Si Si O O O O O O Si Si Si O O O Si O O O O Si O O O O Si O O O O Si Si O O Si Si O O Si O O O O O Si Si Si Si O O O Si O O O Si O O Hf O O Hf Hf Hf O O O Hf O O O O Hf O O O Hf O O Hf O O O O Hf O Hf O O Hf O O O O O O Hf Hf Hf O Hf Hf O O O Hf Hf O Hf O O O Hf O Hf O O O O O O O O Hf Hf O O Hf O B B B O O B B O O O O O B O O Zr Zr O O O", "tags": "010001100100101110101101100111011110100001101111011100001100000110101010222211121121122122122121222111221222211122111111122211121211212121222211111111111111111111111", "positions_angstrom": [[2.609, 7.785, 8.369], [6.753, 6.194, 12.358], [5.663, 5.964, 8.586], [4.306, 8.141, 6.421], [8.296, 1.01, 6.258], [6.93, 8.74, 11.548], [1.486, 3.611, 13.73], [8.242, 5.737, 7.581], [5.286, 4.387, 8.52], [8.996, 4.226, 14.715], [10.488, 8.053, 6.535], [6.395, 3.799, 7.511], [3.491, 2.646, 11.366], [2.153, 3.563, 5.801], [5.486, 3.723, 9.97], [0.994, 8.935, 10.342], [4.473, 3.918, 11.21], [8.825, 5.439, 6.095], [1.264, 7.747, 9.296], [3.838, 4.085, 7.858], [4.026, 1.488, 9.065], [3.498, 5.153, 10.8], [0.274, 1.742, 6.091], [0.033, 4.077, 14.267], [1.869, 4.852, 12.721], [6.728, 1.001, 6.588], [0.624, 3.317, 6.335], [1.147, 10.199, 11.281], [7.755, 6.86, 9.926], [8.078, 0.25, 10.223], [6.477, 1.127, 8.216], [5.311, 0.539, 9.16], [2.666, 3.321, 14.783], [5.654, 0.396, 10.74], [5.358, 4.032, 12.539], [6.797, 8.0, 7.605], [0.459, 3.185, 9.383], [1.538, 8.068, 6.017], [9.853, 0.628, 8.285], [2.889, 5.972, 6.346], [6.051, 10.086, 6.164], [1.9, 5.234, 11.136], [9.454, 2.65, 9.707], [4.785, 4.361, 5.441], [2.638, 0.261, 10.999], [1.599, 2.048, 9.456], [2.934, 1.637, 10.226], [9.397, 1.024, 9.771], [9.567, 6.902, 5.797], [0.827, 4.208, 10.53], [7.036, 10.341, 11.386], [7.669, 7.284, 11.509], [9.976, 4.324, 5.765], [4.895, 9.647, 8.486], [7.15, 6.618, 8.398], [6.222, 2.207, 5.604], [5.474, 2.887, 15.024], [1.402, 6.573, 10.402], [7.487, 4.775, 5.332], [0.604, 3.731, 7.89], [3.409, 4.463, 6.324], [5.507, 8.925, 7.167], [6.265, 3.812, 5.89], [6.579, 4.832, 13.204], [8.623, 5.785, 15.072], [0.049, 7.833, 8.187], [1.232, 2.107, 13.027], [2.859, 7.511, 6.786], [9.007, 7.381, 12.426], [9.984, 9.557, 6.186], [7.38, 0.621, 12.784], [9.77, 0.587, 6.678], [8.817, 3.642, 21.654], [1.824, 8.893, 21.661], [7.068, 10.306, 22.139], [3.568, 1.247, 23.668], [3.875, 1.902, 17.315], [3.904, 3.782, 18.428], [1.729, 0.598, 19.302], [5.319, 2.394, 23.242], [2.087, 4.303, 17.805], [7.879, 7.902, 16.295], [3.573, 8.938, 23.619], [1.004, 3.607, 19.204], [5.157, 6.918, 17.855], [1.821, 6.171, 21.851], [7.07, 6.497, 23.663], [3.786, 5.165, 19.913], [7.069, 5.056, 22.138], [1.82, 3.643, 21.657], [2.286, 0.64, 14.638], [5.322, 3.64, 21.655], [3.569, 10.306, 22.143], [3.606, 0.046, 19.959], [8.819, 8.89, 21.657], [5.417, 0.604, 19.223], [0.071, 6.497, 23.666], [5.318, 0.919, 21.854], [7.07, 1.248, 23.664], [5.619, 2.688, 19.19], [3.873, 1.798, 15.419], [10.437, 0.59, 15.908], [8.818, 2.394, 23.239], [3.571, 3.688, 23.613], [0.369, 5.32, 19.976], [1.822, 7.642, 23.243], [1.82, 0.92, 21.853], [0.069, 1.248, 23.666], [3.571, 6.495, 23.664], [10.344, 7.907, 19.364], [5.985, 5.198, 14.771], [2.019, 9.884, 17.717], [0.07, 10.307, 22.142], [3.57, 5.056, 22.138], [8.758, 9.088, 19.489], [8.519, 10.036, 17.655], [3.6, 8.281, 17.74], [1.297, 9.704, 15.811], [5.344, 9.733, 17.765], [0.131, 2.001, 18.382], [7.867, 3.503, 18.769], [5.32, 7.643, 23.239], [1.82, 2.393, 23.241], [0.069, 8.939, 23.617], [5.476, 7.021, 19.901], [5.191, 4.484, 16.835], [7.076, 10.479, 20.049], [8.819, 0.918, 21.851], [1.508, 7.018, 19.684], [5.318, 8.891, 21.655], [6.564, 6.432, 16.47], [3.58, 7.875, 19.716], [5.32, 6.168, 21.849], [0.044, 10.395, 20.044], [7.067, 8.939, 23.614], [4.971, 10.454, 15.127], [7.07, 3.69, 23.616], [7.151, 7.923, 19.533], [0.067, 3.69, 23.613], [0.069, 5.058, 22.139], [8.82, 7.643, 23.242], [8.82, 6.17, 21.852], [2.584, 2.45, 19.517], [6.938, 9.721, 16.341], [7.689, 0.838, 15.23], [1.524, 0.872, 13.504], [4.542, 9.164, 15.314], [5.493, 4.093, 15.564], [0.271, 8.207, 15.111], [7.698, 5.612, 17.806], [7.488, 4.851, 18.89], [6.846, 2.629, 18.551], [7.816, 9.304, 14.25], [7.923, 3.968, 13.468], [6.789, 5.295, 19.966], [3.254, 8.814, 15.644], [2.054, 7.116, 17.792], [7.677, 0.156, 14.034], [8.795, 3.267, 15.983], [5.522, 8.222, 15.535], [9.049, 7.67, 14.454], [9.112, 1.563, 16.966], [7.017, 1.545, 17.754], [1.099, 10.174, 12.925], [10.423, 0.651, 10.941]]}, "structure_after_r2SCAN": {"cell_angstrom": [10.5, 10.5, 29.0], "elements": "O O O O O O Si O Si Si Si O O O O O Si Si Si O O O O O O Si Si Si O O O Si O O O O Si O O O O Si O O O O Si Si O O Si Si O O Si O O O O O Si Si Si Si O O O Si O O O Si O O Hf O O Hf Hf Hf O O O Hf O O O O Hf O O O Hf O O Hf O O O O Hf O Hf O O Hf O O O O O O Hf Hf Hf O Hf Hf O O O Hf Hf O Hf O O O Hf O Hf O O O O O O O O Hf Hf O O Hf O B B B O O B B O O O O O B O O Zr Zr O O O", "tags": "010001100100101110101101100111011110100001101111011100001100000110101010222211121121122122122121222111221222211122111111122211121211212121222211111111111111111111111", "positions_angstrom": [[2.609, 7.785, 8.369], [6.623, 6.375, 12.395], [5.663, 5.964, 8.586], [4.306, 8.141, 6.421], [8.296, 1.01, 6.258], [6.748, 8.848, 11.449], [1.305, 3.624, 13.624], [8.242, 5.737, 7.581], [5.286, 4.387, 8.52], [8.862, 4.318, 14.618], [10.488, 8.053, 6.535], [6.395, 3.799, 7.511], [3.509, 2.636, 11.315], [2.153, 3.563, 5.801], [5.465, 3.776, 9.991], [0.987, 9.002, 10.278], [4.396, 3.963, 11.185], [8.825, 5.439, 6.095], [1.258, 7.777, 9.29], [3.838, 4.085, 7.858], [3.958, 1.505, 8.956], [3.369, 5.146, 10.771], [0.274, 1.742, 6.091], [-0.222, 3.781, 14.077], [1.672, 4.93, 12.707], [6.728, 1.001, 6.588], [0.624, 3.317, 6.335], [1.149, 10.238, 11.25], [7.699, 6.896, 9.937], [8.038, 0.263, 10.195], [6.477, 1.127, 8.216], [5.256, 0.576, 9.105], [2.418, 3.473, 14.767], [5.574, 0.53, 10.682], [5.182, 4.206, 12.545], [6.797, 8.0, 7.605], [0.404, 3.203, 9.382], [1.538, 8.068, 6.017], [9.853, 0.628, 8.285], [2.889, 5.972, 6.346], [6.051, 10.086, 6.164], [1.782, 5.274, 11.124], [9.407, 2.647, 9.685], [4.785, 4.361, 5.441], [2.641, 0.263, 10.917], [1.556, 2.09, 9.486], [2.92, 1.653, 10.176], [9.37, 1.023, 9.766], [9.567, 6.902, 5.797], [0.709, 4.271, 10.498], [6.937, 10.441, 11.32], [7.539, 7.421, 11.484], [9.976, 4.324, 5.765], [4.895, 9.647, 8.486], [7.15, 6.618, 8.398], [6.222, 2.207, 5.604], [5.15, 3.1, 15.131], [1.336, 6.638, 10.422], [7.487, 4.775, 5.332], [0.604, 3.731, 7.89], [3.409, 4.463, 6.324], [5.507, 8.925, 7.167], [6.265, 3.812, 5.89], [6.386, 5.012, 13.223], [8.887, 5.896, 14.875], [0.049, 7.833, 8.187], [1.3, 2.138, 12.85], [2.859, 7.511, 6.786], [8.847, 7.625, 12.395], [9.984, 9.557, 6.186], [7.25, 0.792, 12.681], [9.77, 0.587, 6.678], [8.22, 3.91, 21.627], [1.228, 9.161, 21.634], [6.471, 10.574, 22.112], [2.971, 1.515, 23.641], [3.512, 2.202, 17.386], [3.338, 4.164, 18.359], [1.024, 1.13, 19.359], [4.722, 2.662, 23.215], [1.67, 4.802, 17.402], [7.29, 7.938, 16.09], [2.976, 9.206, 23.592], [0.263, 4.127, 18.497], [4.397, 7.449, 17.866], [1.224, 6.439, 21.824], [6.474, 6.765, 23.636], [3.313, 5.503, 19.823], [6.472, 5.324, 22.111], [1.223, 3.911, 21.63], [1.856, 0.843, 14.784], [4.726, 3.908, 21.628], [2.972, 10.574, 22.116], [3.04, 0.36, 19.715], [8.222, 9.159, 21.63], [4.949, 1.054, 19.093], [-0.526, 6.765, 23.639], [4.721, 1.187, 21.827], [6.473, 1.516, 23.637], [5.17, 3.173, 19.096], [3.528, 1.987, 15.498], [9.878, 0.717, 15.758], [8.222, 2.662, 23.212], [2.974, 3.957, 23.586], [-0.095, 5.579, 19.818], [1.225, 7.91, 23.216], [1.223, 1.189, 21.826], [-0.528, 1.517, 23.639], [2.975, 6.763, 23.637], [9.647, 8.163, 19.488], [5.775, 5.394, 14.765], [1.361, 10.5, 17.767], [-0.527, 10.576, 22.115], [2.973, 5.324, 22.11], [8.099, 9.372, 19.47], [7.914, 10.192, 17.544], [2.987, 9.105, 18.161], [0.81, 9.904, 15.899], [4.892, 10.131, 17.688], [-0.467, 2.234, 18.195], [7.447, 3.96, 18.749], [4.724, 7.911, 23.212], [1.223, 2.662, 23.214], [-0.528, 9.207, 23.59], [4.841, 7.274, 19.892], [4.602, 4.872, 16.695], [6.493, 10.816, 20.011], [8.223, 1.186, 21.824], [0.886, 7.411, 19.758], [4.721, 9.159, 21.628], [5.685, 6.77, 16.486], [2.975, 8.162, 19.937], [4.724, 6.436, 21.822], [-0.578, 10.729, 20.014], [6.47, 9.208, 23.587], [4.505, 10.656, 15.082], [6.473, 3.958, 23.588], [6.499, 8.247, 19.505], [-0.53, 3.958, 23.586], [-0.527, 5.326, 22.112], [8.224, 7.911, 23.215], [8.224, 6.438, 21.824], [1.774, 3.059, 19.294], [6.477, 9.835, 16.16], [7.204, 1.05, 15.147], [1.416, 0.939, 13.48], [4.007, 9.409, 15.393], [5.13, 4.349, 15.536], [-0.141, 8.414, 15.116], [6.945, 6.001, 17.758], [6.917, 5.256, 18.869], [6.442, 3.062, 18.544], [7.43, 9.503, 14.21], [7.689, 4.103, 13.471], [6.234, 5.632, 19.974], [2.794, 9.16, 15.947], [1.414, 7.912, 17.921], [7.346, 0.343, 13.963], [8.542, 3.522, 15.973], [4.964, 8.424, 15.369], [8.696, 7.8, 14.436], [8.58, 1.703, 16.808], [6.621, 1.928, 17.818], [1.152, 10.212, 12.887], [10.382, 0.654, 10.95]]}, "run_times": ["melt and quench of 2 cells with the learned potential PET-MAD, 64 runs (165 atoms): 2,003 to 8,393 s each on 4 vCPUs (AMD EPYC, Intel Xeon).", "r²SCAN relaxation, 128 runs (165 atoms): 113 to 844 s each on 16 vCPUs (AMD EPYC, Intel Xeon).", "HSE06 single point, 4 runs (165 atoms): 447 to 680 s each on 16 vCPUs (AMD EPYC, Intel Xeon)."]}